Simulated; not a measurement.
{"material": "amorphous SiO₂/largely crystalline HfO₂ with an oxide layer of 75% Ta and 25% Ca", "family": "dipole layers between amorphous silica and largely crystalline hafnia", "design": {"dopant": "Ca", "codopant": "Ta", "share": 75}, "added_cations_1e14_per_cm2": {"Ca": 1.81, "Ta": 5.44}, "method": "Learned potentials made this structure. NEP89 quenched the two films, and PET-MAD relaxed them, and then, with every mass set to 25 u, melted the middle of the stack at 5000 K, held it at 3200 K for 4.5 ps, cooled it to 1400 K in 9 ps and then to 100 K, and relaxed it. r²SCAN at 500 eV (PAW, Γ point, dipole correction) then relaxed it for up to 12 steps, towards 0.12 eV/Å. Atoms tagged 0 stayed where the potentials put them, and those tagged 2 moved as one body. The undoped stacks' and crystalline oxides' values were calculated beforehand in the DFT code, with the same PAW files. A threshold shift is the vacuum step of a blank, which is the same stack with a layer of HfO₂, less this stack's.", "check_against_measurements": "This method missed its check: for six elements, differences between mean shifts were 0.32 V off, where 0.25 was allowed and predicting no change gives 0.44. That supports a large change's direction, and not its size. The other quantities are unchecked. No measured shift was compared for Ca.", "limits": "There is no silicon channel, gate metal or fixed charge, and the layer was put at the interface by hand. The potentials have no explicit long-range electrostatics. PET-MAD's energies favour large dipoles more than r²SCAN's do, so it probably exaggerates differences between layers. The slab's free faces can set its gap. The melt's height is fixed by an assumed volume for each oxide, which the added thickness mostly repeats.", "note": "This is one small glass. Its step scatters from glass to glass by 0.6 to 1.2 V, depending on the layer, so only the mean of many is a prediction. A state's shares are as the DFT code divides it among the atoms, and another division would give other shares.", "zero_of_the_shifts": "The blank only adds HfO₂ to HfO₂, which should shift nothing, yet its vacuum step lies 0.26 ± 0.05 V from that of the stack with no layer, for an unknown cause. So the zero of these shifts is unsure by about that much, and those from the blank were mostly more negative than the measured ones.", "threshold_shift_of_all_cells_V": {"mean": -0.268, "standard_error": 0.07, "cells": 128, "mean_from_the_stack_with_no_layer": -0.003}, "r2SCAN": {"vacuum_step_hafnia_less_silica_eV": -1.522, "slab_gap_eV": 3.827, "highest_filled_state_shares": {"O": 0.95, "Si": 0.0, "Hf": 0.05, "Ta": 0.0, "Ca": 0.0}, "lowest_empty_state_shares": {"O": 0.34, "Si": 0.01, "Hf": 0.03, "Ta": 0.61, "Ca": 0.0}, "threshold_shift_V": 0.095, "largest_force_left_eV_per_angstrom": 0.175, "dopants": {"Ca": {"effective_coordination_number": 5.25, "oxygen_bond_angstrom": 2.369, "share_of_its_oxygens_on_Si": 0.5, "share_of_its_oxygens_on_Hf": 0.4}, "Ta": {"effective_coordination_number": 5.1, "oxygen_bond_angstrom": 1.947, "share_of_its_oxygens_on_Si": 0.33, "share_of_its_oxygens_on_Hf": 0.52}}, "Si_O_Si_bridges": 42, "oxygens_on_one_Si": 12, "O_O_bonds": 0}, "structure_from_the_learned_potentials": {"cell_angstrom": [10.5, 10.5, 29.0], "elements": "O Si Si Si O O O Si O O O Si Si O Si O Si Si Si O Si O O Si O O O Si Si O O O O O Si O O Si O O Si O O O O Si O O Si O O O O Si O Si O O O Si Si O O Si O O O O O O O O O O O O O O O Hf O O O Hf O O O Hf O O Hf O Hf O O O O Hf O O O Hf O O Hf O O Hf Hf Hf O O O Hf O Hf O O O O O Hf Hf Hf Hf O O O Hf Hf O O Hf O O O Hf Hf Hf O Hf O O O Ta O O O O O Ta O O O O O Ta Ta O O Ta Ca Ta O Ca O O O O", "tags": "0011110000011011100100011010011000111010011111001101010011111000110111101221211111121212122121112112222112212112212122121212211112221222112122211111111111111111111111111", "positions_angstrom": [[3.377, 3.662, 5.75], [4.443, 4.417, 6.733], [6.825, 6.23, 8.891], [4.523, 3.778, 12.722], [1.358, 5.908, 11.437], [5.427, 9.638, 13.534], [4.053, 10.207, 8.198], [3.452, 9.07, 7.195], [10.32, 10.194, 5.563], [0.429, 7.787, 6.846], [9.6, 4.135, 7.061], [6.37, 9.644, 14.855], [4.608, 0.16, 9.698], [0.727, 4.237, 5.106], [3.918, 6.563, 13.626], [3.562, 1.392, 10.002], [4.252, 9.208, 12.508], [1.226, 7.245, 8.195], [0.24, 4.218, 8.18], [0.095, 8.148, 12.2], [5.361, 7.169, 6.678], [0.87, 9.965, 8.018], [9.397, 2.346, 5.072], [0.435, 7.139, 10.998], [0.816, 1.2, 9.865], [4.699, 8.564, 6.291], [8.096, 2.11, 10.638], [9.644, 3.925, 5.474], [10.428, 0.563, 8.693], [2.877, 9.76, 13.193], [8.977, 0.063, 9.256], [4.219, 6.012, 6.611], [7.773, 5.666, 7.705], [6.551, 6.678, 5.686], [2.111, 1.86, 10.567], [2.915, 4.082, 12.565], [9.902, 3.8, 9.551], [0.819, 9.331, 6.518], [8.025, 4.68, 11.452], [2.749, 7.837, 8.033], [1.814, 3.294, 5.952], [7.236, 6.994, 10.236], [1.941, 3.453, 10.32], [4.305, 7.257, 15.035], [8.058, 7.207, 12.669], [2.401, 4.752, 11.184], [6.019, 4.172, 6.341], [0.948, 5.666, 8.291], [7.822, 0.528, 10.318], [6.256, 0.434, 9.757], [9.992, 1.498, 7.44], [0.497, 0.29, 17.262], [1.41, 1.772, 5.542], [4.677, 4.361, 9.764], [2.364, 9.515, 6.067], [7.235, 5.285, 6.196], [8.504, 9.587, 17.024], [4.963, 3.476, 11.136], [0.895, 7.885, 9.656], [9.009, 3.439, 10.885], [8.204, 6.307, 11.313], [4.112, 3.984, 8.258], [5.928, 7.349, 8.206], [10.37, 1.303, 5.858], [6.131, 4.892, 9.409], [9.94, 3.145, 12.19], [1.483, 3.366, 7.55], [9.594, 6.401, 10.559], [4.389, 9.669, 10.969], [0.684, 2.223, 14.5], [3.595, 5.445, 10.319], [8.346, 4.826, 5.079], [5.626, 5.341, 16.251], [3.472, 5.372, 22.11], [10.471, 0.121, 22.107], [8.823, 1.519, 20.229], [6.971, 7.899, 21.92], [0.272, 4.71, 18.899], [5.921, 0.234, 15.966], [3.554, 7.907, 19.709], [5.275, 6.672, 20.292], [1.568, 1.854, 20.205], [5.189, 2.206, 18.027], [10.472, 3.898, 23.496], [3.769, 6.622, 18.1], [8.72, 2.604, 23.867], [2.119, 3.061, 17.483], [1.721, 1.234, 22.39], [1.584, 8.512, 15.656], [5.221, 7.856, 23.875], [3.472, 3.896, 23.493], [2.36, 6.298, 13.798], [5.223, 1.233, 22.39], [9.939, 7.362, 17.763], [1.836, 6.564, 20.158], [6.8, 7.447, 17.865], [3.47, 2.645, 21.906], [9.202, 0.299, 18.456], [5.234, 1.539, 20.335], [1.725, 5.044, 23.927], [3.471, 0.118, 22.104], [8.721, 6.49, 22.407], [1.721, 2.604, 23.861], [7.17, 0.558, 18.654], [10.312, 3.014, 19.956], [8.722, 10.3, 23.924], [10.472, 5.374, 22.114], [6.803, 7.793, 19.858], [10.47, 9.153, 23.502], [0.949, 6.746, 15.054], [4.986, 5.333, 13.284], [5.222, 2.603, 23.862], [10.464, 2.649, 21.909], [6.94, 2.438, 19.407], [5.222, 5.043, 23.925], [10.484, 7.669, 19.688], [10.462, 7.9, 21.921], [8.719, 7.857, 23.882], [3.296, 0.538, 18.327], [6.97, 2.647, 21.907], [5.249, 9.153, 19.575], [8.721, 1.237, 22.392], [5.261, 0.119, 17.955], [5.224, 6.485, 22.403], [6.973, 3.896, 23.495], [8.659, 6.867, 20.237], [8.436, 3.962, 19.621], [9.47, 7.895, 14.883], [8.947, 4.369, 17.612], [3.472, 9.152, 23.499], [6.974, 5.372, 22.112], [1.723, 10.299, 23.921], [2.263, 9.635, 17.092], [5.22, 10.299, 23.922], [1.719, 7.857, 23.874], [8.723, 5.045, 23.928], [2.18, 5.158, 18.353], [3.489, 2.24, 19.527], [6.972, 9.151, 23.502], [3.514, 4.167, 19.376], [1.722, 6.486, 22.404], [6.972, 0.119, 22.107], [3.469, 7.897, 21.919], [10.013, 2.26, 18.082], [9.761, 3.624, 14.057], [10.132, 5.403, 14.023], [8.2, 10.018, 11.598], [10.451, 10.279, 13.552], [4.19, 7.606, 12.426], [8.319, 5.815, 16.377], [0.891, 2.085, 16.544], [9.616, 9.404, 19.705], [7.481, 3.116, 17.484], [1.972, 1.503, 12.153], [7.847, 9.914, 14.239], [4.964, 2.744, 13.805], [9.025, 9.039, 13.036], [1.62, 0.547, 13.73], [2.272, 0.779, 15.583], [10.138, 3.586, 16.1], [5.138, 7.021, 16.715], [7.144, 5.701, 14.351], [8.545, 7.787, 16.556], [6.63, 8.098, 15.493], [5.913, 2.782, 15.831], [4.234, 8.958, 17.131], [7.971, 3.56, 14.383], [1.581, 5.697, 16.539], [1.852, 8.709, 18.888]]}, "structure_after_r2SCAN": {"cell_angstrom": [10.5, 10.5, 29.0], "elements": "O Si Si Si O O O Si O O O Si Si O Si O Si Si Si O Si O O Si O O O Si Si O O O O O Si O O Si O O Si O O O O Si O O Si O O O O Si O Si O O O Si Si O O Si O O O O O O O O O O O O O O O Hf O O O Hf O O O Hf O O Hf O Hf O O O O Hf O O O Hf O O Hf O O Hf Hf Hf O O O Hf O Hf O O O O O Hf Hf Hf Hf O O O Hf Hf O O Hf O O O Hf Hf Hf O Hf O O O Ta O O O O O Ta O O O O O Ta Ta O O Ta Ca Ta O Ca O O O O", "tags": "0011110000011011100100011010011000111010011111001101010011111000110111101221211111121212122121112112222112212112212122121212211112221222112122211111111111111111111111111", "positions_angstrom": [[3.377, 3.662, 5.75], [4.443, 4.417, 6.733], [6.793, 6.205, 8.886], [4.52, 3.717, 12.682], [1.13, 5.625, 11.278], [5.547, 9.843, 13.426], [4.053, 10.207, 8.198], [3.452, 9.07, 7.195], [10.32, 10.194, 5.563], [0.429, 7.787, 6.846], [9.6, 4.135, 7.061], [6.502, 9.731, 14.723], [4.68, 0.166, 9.637], [0.727, 4.237, 5.106], [4.112, 6.593, 13.405], [3.586, 1.3, 10.046], [4.513, 9.204, 12.364], [1.226, 7.245, 8.195], [0.24, 4.218, 8.18], [0.227, 7.888, 12.337], [5.361, 7.169, 6.678], [0.87, 9.965, 8.018], [9.397, 2.346, 5.072], [0.452, 7.043, 10.976], [0.814, 1.14, 9.897], [4.699, 8.564, 6.291], [8.137, 2.112, 10.64], [9.644, 3.925, 5.474], [10.428, 0.563, 8.693], [3.048, 9.599, 12.921], [8.975, 0.061, 9.211], [4.219, 6.012, 6.611], [7.773, 5.666, 7.705], [6.551, 6.678, 5.686], [2.136, 1.738, 10.62], [2.9, 4.031, 12.609], [9.927, 3.797, 9.534], [0.819, 9.331, 6.518], [8.157, 4.713, 11.429], [2.749, 7.837, 8.033], [1.814, 3.294, 5.952], [7.121, 6.947, 10.263], [2.01, 3.324, 10.338], [4.308, 7.191, 14.897], [8.107, 7.214, 12.614], [2.362, 4.645, 11.199], [6.019, 4.172, 6.341], [0.948, 5.666, 8.291], [7.83, 0.551, 10.256], [6.298, 0.541, 9.64], [9.992, 1.498, 7.44], [0.659, 0.329, 17.037], [1.41, 1.772, 5.542], [4.643, 4.35, 9.766], [2.364, 9.515, 6.067], [7.235, 5.285, 6.196], [8.623, 9.634, 16.857], [4.928, 3.421, 11.098], [1.016, 7.846, 9.709], [9.072, 3.424, 10.865], [8.214, 6.344, 11.245], [4.112, 3.984, 8.258], [5.928, 7.349, 8.206], [10.37, 1.303, 5.858], [6.104, 4.864, 9.401], [10.071, 3.098, 12.098], [1.483, 3.366, 7.55], [9.52, 6.636, 10.404], [4.633, 9.571, 10.815], [0.577, 1.96, 14.424], [3.552, 5.41, 10.373], [8.346, 4.826, 5.079], [5.784, 5.373, 16.074], [3.616, 5.508, 21.88], [10.614, 0.258, 21.877], [8.999, 1.655, 19.985], [7.114, 8.036, 21.69], [0.459, 4.805, 18.576], [6.092, 0.31, 15.857], [3.652, 7.918, 19.477], [5.422, 6.768, 20.058], [1.723, 1.986, 19.952], [5.344, 2.312, 17.83], [10.615, 4.035, 23.266], [3.897, 6.66, 17.854], [8.863, 2.741, 23.637], [2.38, 3.244, 17.073], [1.865, 1.371, 22.16], [1.644, 8.982, 15.039], [5.364, 7.993, 23.646], [3.616, 4.033, 23.263], [2.532, 6.545, 13.263], [5.366, 1.37, 22.16], [10.044, 7.423, 17.592], [1.95, 6.728, 19.986], [6.934, 7.506, 17.667], [3.613, 2.782, 21.676], [9.348, 0.408, 18.217], [5.359, 1.649, 20.101], [1.869, 5.181, 23.697], [3.615, 0.255, 21.874], [8.865, 6.626, 22.177], [1.864, 2.74, 23.631], [7.291, 0.583, 18.538], [10.495, 3.142, 19.721], [8.865, 10.437, 23.694], [10.616, 5.51, 21.884], [6.922, 7.922, 19.639], [10.614, 9.29, 23.272], [1.062, 7.011, 14.5], [5.051, 5.257, 13.175], [5.365, 2.74, 23.632], [10.607, 2.786, 21.679], [7.102, 2.512, 19.196], [5.365, 5.18, 23.696], [10.652, 7.792, 19.484], [10.606, 8.037, 21.691], [8.862, 7.994, 23.652], [3.394, 0.649, 18.047], [7.114, 2.784, 21.677], [5.328, 9.23, 19.364], [8.864, 1.374, 22.162], [5.38, 0.195, 17.804], [5.367, 6.622, 22.174], [7.116, 4.033, 23.265], [8.796, 7.04, 20.022], [8.593, 4.079, 19.355], [9.569, 7.959, 14.729], [9.108, 4.4, 17.361], [3.615, 9.289, 23.269], [7.117, 5.509, 21.882], [1.866, 10.436, 23.691], [2.44, 9.717, 16.821], [5.364, 10.436, 23.692], [1.862, 7.994, 23.644], [8.867, 5.182, 23.698], [2.296, 5.195, 17.843], [3.633, 2.399, 19.271], [7.115, 9.288, 23.272], [3.519, 4.316, 19.125], [1.865, 6.623, 22.174], [7.116, 0.256, 21.877], [3.613, 8.034, 21.689], [10.245, 2.34, 17.861], [9.941, 3.611, 13.948], [10.355, 5.4, 13.857], [8.16, 9.973, 11.488], [10.503, 10.227, 13.192], [4.767, 7.619, 12.368], [8.429, 5.853, 16.18], [1.089, 2.116, 16.326], [9.902, 9.576, 19.456], [7.732, 3.03, 17.253], [2.042, 1.353, 12.196], [7.993, 9.995, 14.145], [5.024, 2.688, 13.733], [9.064, 9.051, 12.914], [1.748, 0.229, 13.709], [2.526, 0.896, 15.409], [10.448, 3.714, 15.92], [5.274, 7.056, 16.507], [7.262, 5.656, 14.182], [8.66, 7.824, 16.416], [6.686, 8.165, 15.304], [6.082, 2.783, 15.663], [4.368, 9.023, 16.902], [8.158, 3.571, 14.29], [1.719, 6.136, 16.113], [2.007, 8.749, 18.555]]}, "run_times": ["melt and quench of 2 cells with the learned potential PET-MAD, 64 runs (169 atoms): 2,121 to 4,996 s each on 4 vCPUs (AMD EPYC, Intel Xeon).", "r²SCAN relaxation, 128 runs (169 atoms): 104 to 1,045 s each on 16 vCPUs (AMD EPYC, Intel Xeon).", "HSE06 single point, 4 runs (169 atoms): 406 to 755 s each on 16 vCPUs (AMD EPYC)."]}